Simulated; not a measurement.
{"material": "amorphous SiO₂/largely crystalline HfO₂ with an oxide layer of 50% Ac and 50% Hg", "family": "dipole layers between amorphous silica and largely crystalline hafnia", "design": {"dopant": "Hg", "codopant": "Ac", "share": 50}, "added_cations_1e14_per_cm2": {"Ac": 3.63, "Hg": 3.63}, "method": "Learned potentials made this structure. NEP89 quenched the two films, and PET-MAD relaxed them, and then, with every mass set to 25 u, melted the middle of the stack at 5000 K, held it at 3200 K for 4.5 ps, cooled it to 1400 K in 9 ps and then to 100 K, and relaxed it. r²SCAN at 500 eV (PAW, Γ point, dipole correction) then relaxed it for up to 12 steps, towards 0.12 eV/Å. Atoms tagged 0 stayed where the potentials put them, and those tagged 2 moved as one body. The undoped stacks' and crystalline oxides' values were calculated beforehand in the DFT code, with the same PAW files. A threshold shift is the vacuum step of a blank, which is the same stack with a layer of HfO₂, less this stack's.", "check_against_measurements": "This method missed its check: for six elements, differences between mean shifts were 0.32 V off, where 0.25 was allowed and predicting no change gives 0.44. That supports a large change's direction, and not its size. The other quantities are unchecked. No measured shift was compared for Ac. No measured shift was compared for Hg.", "limits": "There is no silicon channel, gate metal or fixed charge, and the layer was put at the interface by hand. The potentials have no explicit long-range electrostatics. PET-MAD's energies favour large dipoles more than r²SCAN's do, so it probably exaggerates differences between layers. The slab's free faces can set its gap. The melt's height is fixed by an assumed volume for each oxide, which the added thickness mostly repeats.", "note": "This is one small glass. Its step scatters from glass to glass by 0.6 to 1.2 V, depending on the layer, so only the mean of many is a prediction. A state's shares are as the DFT code divides it among the atoms, and another division would give other shares.", "zero_of_the_shifts": "The blank only adds HfO₂ to HfO₂, which should shift nothing, yet its vacuum step lies 0.26 ± 0.05 V from that of the stack with no layer, for an unknown cause. So the zero of these shifts is unsure by about that much, and those from the blank were mostly more negative than the measured ones.", "r2SCAN": {"vacuum_step_hafnia_less_silica_eV": -0.659, "slab_gap_eV": 2.423, "highest_filled_state_shares": {"Si": 0.0, "O": 0.95, "Hf": 0.05, "Ac": 0.0, "Hg": 0.0}, "lowest_empty_state_shares": {"Si": 0.03, "O": 0.51, "Hf": 0.01, "Ac": 0.01, "Hg": 0.44}, "threshold_shift_V": -1.125, "largest_force_left_eV_per_angstrom": 0.446, "dopants": {"Ac": {"effective_coordination_number": 5.97, "oxygen_bond_angstrom": 2.558, "share_of_its_oxygens_on_Si": 0.5, "share_of_its_oxygens_on_Hf": 0.62}, "Hg": {"effective_coordination_number": 2.68, "oxygen_bond_angstrom": 2.077, "share_of_its_oxygens_on_Si": 0.8, "share_of_its_oxygens_on_Hf": 0.3}}, "Si_O_Si_bridges": 39, "oxygens_on_one_Si": 18, "O_O_bonds": 0}, "structure_from_the_learned_potentials": {"cell_angstrom": [10.5, 10.5, 30.0], "elements": "Si Si Si O O Si O Si O O O O O Si O Si O Si O O O Si O O Si O O O O O Si Si Si O Si Si O Si O O O O Si O Si O O O O O Si Si O O O Si Si O O O Si O O Si O O O O O O O O O O Hf O Hf Hf Hf O O Hf O O O O O O Hf Hf O Hf Hf O O Hf Hf O O Hf Hf Hf O O O Hf O Hf O Hf Hf O O O O O Hf O O Hf O O O O O O O O O O Hf O O O O O Hf O O Hf O O O Hf O O O Ac O O Ac O Hg O O O Hg Hg Hg Ac O Ac", "tags": "011111111000010101011101111100100011001111100111110000000001000010010111211122221121122112212122121221212111221211121122111121211211222121222221111111111111111111", "positions_angstrom": [[6.223, 4.49, 6.802], [6.468, 4.58, 9.886], [8.438, 2.432, 11.041], [2.47, 1.239, 12.167], [1.703, 8.266, 14.078], [1.338, 5.819, 10.962], [0.983, 5.096, 12.359], [0.49, 9.168, 13.568], [0.728, 7.307, 10.935], [4.187, 0.811, 6.151], [7.568, 8.087, 6.253], [6.368, 3.982, 8.33], [7.666, 4.291, 6.054], [7.441, 5.65, 15.569], [9.73, 7.758, 7.734], [3.485, 0.069, 11.808], [4.166, 2.169, 8.346], [4.603, 4.524, 19.886], [9.373, 4.705, 7.988], [9.648, 3.05, 10.154], [4.398, 10.03, 13.016], [4.67, 9.994, 14.631], [4.89, 8.663, 6.606], [9.553, 8.415, 14.046], [9.655, 7.484, 15.43], [7.176, 6.055, 10.162], [4.063, 5.552, 13.051], [6.793, 9.056, 10.792], [3.679, 10.112, 8.445], [10.27, 10.38, 7.462], [7.262, 10.25, 9.726], [9.988, 9.17, 8.476], [6.169, 7.696, 7.062], [6.127, 0.39, 8.627], [6.399, 7.535, 10.256], [4.28, 5.848, 11.505], [9.416, 6.224, 5.705], [9.2, 7.764, 6.2], [7.237, 3.511, 10.825], [2.897, 6.013, 10.714], [5.871, 5.803, 15.808], [0.336, 9.532, 11.948], [1.235, 8.831, 10.739], [8.571, 9.499, 9.153], [10.389, 3.931, 9.001], [3.268, 1.619, 18.558], [7.839, 0.994, 10.575], [8.784, 2.276, 12.589], [0.844, 4.991, 9.671], [10.424, 6.112, 15.15], [9.216, 4.729, 6.358], [3.746, 9.859, 6.825], [6.428, 7.874, 8.686], [5.076, 3.48, 6.196], [2.205, 9.547, 6.284], [0.645, 10.102, 6.129], [0.906, 2.618, 6.459], [0.977, 9.071, 9.096], [0.717, 1.18, 5.657], [5.11, 7.217, 11.152], [3.995, 2.358, 6.725], [5.842, 6.102, 6.764], [2.51, 2.918, 6.333], [4.596, 0.791, 9.108], [4.499, 0.746, 10.697], [0.59, 2.769, 8.079], [10.373, 3.712, 5.782], [2.741, 9.3, 11.071], [10.183, 8.895, 5.434], [9.278, 6.25, 18.691], [6.384, 6.483, 18.57], [5.035, 4.66, 10.64], [9.74, 4.668, 22.744], [8.252, 10.002, 16.758], [6.407, 2.238, 20.514], [3.384, 4.764, 18.877], [0.99, 0.533, 23.037], [6.239, 8.441, 24.134], [2.735, 3.194, 24.136], [6.239, 9.915, 22.745], [4.536, 0.73, 20.846], [8.02, 1.264, 17.596], [6.239, 1.942, 22.552], [1.138, 2.992, 19.711], [5.728, 9.139, 17.807], [4.487, 1.898, 24.509], [0.989, 1.903, 24.51], [0.94, 4.744, 17.233], [9.144, 8.936, 18.282], [9.739, 3.196, 24.137], [2.74, 9.918, 22.751], [9.761, 7.0, 20.464], [6.236, 3.193, 24.136], [4.731, 5.888, 20.785], [0.989, 7.151, 24.51], [9.742, 8.446, 24.138], [5.277, 7.47, 16.815], [2.74, 1.945, 22.551], [3.4, 7.038, 17.062], [4.489, 0.531, 23.036], [4.487, 5.779, 23.03], [7.919, 4.832, 18.927], [6.242, 7.191, 22.547], [4.729, 8.584, 20.217], [7.985, 1.898, 24.508], [2.635, 1.895, 20.476], [8.12, 4.703, 16.729], [9.762, 1.941, 20.288], [7.99, 7.148, 24.503], [0.988, 5.784, 23.034], [6.342, 7.434, 20.328], [0.985, 4.345, 24.563], [6.303, 1.26, 18.695], [7.984, 0.92, 20.935], [0.829, 2.116, 16.944], [4.488, 4.339, 24.558], [9.999, 3.623, 16.406], [0.918, 6.038, 20.889], [9.745, 1.947, 22.553], [2.74, 8.443, 24.136], [0.964, 0.79, 20.949], [8.488, 2.086, 15.846], [0.299, 3.466, 14.601], [8.042, 8.469, 19.902], [7.987, 4.34, 24.559], [7.906, 5.98, 20.875], [9.742, 9.918, 22.75], [9.054, 2.972, 18.33], [3.248, 3.709, 16.025], [6.238, 4.665, 22.744], [4.609, 10.242, 18.99], [4.324, 3.238, 20.827], [4.49, 7.146, 24.503], [2.738, 7.195, 22.55], [9.75, 7.197, 22.55], [8.08, 7.169, 15.805], [7.988, 5.78, 23.032], [0.245, 8.425, 19.434], [2.736, 4.667, 22.748], [7.989, 0.529, 23.037], [4.491, 9.588, 24.561], [7.988, 9.59, 24.562], [0.991, 9.593, 24.566], [2.258, 3.38, 17.753], [4.966, 8.488, 15.102], [9.509, 0.416, 18.788], [6.016, 3.987, 19.25], [1.542, 10.337, 16.693], [10.342, 8.331, 16.652], [7.732, 5.094, 14.057], [8.282, 0.474, 14.16], [2.853, 9.491, 18.511], [4.656, 2.401, 15.184], [8.15, 3.378, 20.499], [3.444, 0.219, 15.42], [5.952, 0.505, 14.893], [5.99, 3.609, 13.255], [9.556, 4.972, 13.106], [1.383, 2.269, 13.454], [2.606, 7.278, 19.531], [0.303, 0.071, 14.388], [2.425, 5.956, 14.936]]}, "structure_after_r2SCAN": {"cell_angstrom": [10.5, 10.5, 30.0], "elements": "Si Si Si O O Si O Si O O O O O Si O Si O Si O O O Si O O Si O O O O O Si Si Si O Si Si O Si O O O O Si O Si O O O O O Si Si O O O Si Si O O O Si O O Si O O O O O O O O O O Hf O Hf Hf Hf O O Hf O O O O O O Hf Hf O Hf Hf O O Hf Hf O O Hf Hf Hf O O O Hf O Hf O Hf Hf O O O O O Hf O O Hf O O O O O O O O O O Hf O O O O O Hf O O Hf O O O Hf O O O Ac O O Ac O Hg O O O Hg Hg Hg Ac O Ac", "tags": "011111111000010101011101111100100011001111100111110000000001000010010111211122221121122112212122121221212111221211121122111121211211222121222221111111111111111111", "positions_angstrom": [[6.223, 4.49, 6.802], [6.439, 4.601, 9.846], [8.36, 2.501, 11.031], [2.386, 1.143, 12.125], [1.662, 8.295, 13.977], [1.264, 5.919, 10.91], [1.075, 5.188, 12.322], [0.489, 9.258, 13.51], [0.547, 7.358, 10.913], [4.187, 0.811, 6.151], [7.568, 8.087, 6.253], [6.368, 3.982, 8.33], [7.666, 4.291, 6.054], [7.529, 5.745, 15.648], [9.73, 7.758, 7.734], [3.457, 0.03, 11.762], [4.166, 2.169, 8.346], [4.765, 4.748, 19.725], [9.373, 4.705, 7.988], [9.561, 3.103, 10.123], [4.392, 10.01, 12.953], [4.8, 10.131, 14.52], [4.89, 8.663, 6.606], [9.526, 8.526, 13.965], [9.621, 7.597, 15.339], [7.172, 6.058, 10.213], [3.961, 5.4, 12.746], [6.805, 9.068, 10.791], [3.679, 10.112, 8.445], [10.27, 10.38, 7.462], [7.274, 10.274, 9.734], [9.988, 9.17, 8.476], [6.169, 7.696, 7.062], [6.127, 0.39, 8.627], [6.428, 7.558, 10.251], [4.187, 5.911, 11.203], [9.416, 6.224, 5.705], [9.2, 7.764, 6.2], [7.104, 3.516, 10.825], [2.791, 6.299, 10.569], [5.933, 5.876, 15.74], [0.314, 9.62, 11.894], [1.193, 8.85, 10.73], [8.571, 9.499, 9.153], [10.389, 3.931, 9.001], [3.522, 1.859, 18.378], [7.834, 1.007, 10.629], [8.793, 2.465, 12.572], [0.84, 4.993, 9.67], [10.246, 6.14, 15.061], [9.216, 4.729, 6.358], [3.746, 9.859, 6.825], [6.428, 7.874, 8.686], [5.076, 3.48, 6.196], [2.205, 9.547, 6.284], [0.645, 10.102, 6.129], [0.906, 2.618, 6.459], [0.977, 9.071, 9.096], [0.717, 1.18, 5.657], [5.12, 7.239, 11.143], [3.995, 2.358, 6.725], [5.842, 6.102, 6.764], [2.51, 2.918, 6.333], [4.596, 0.791, 9.108], [4.478, 0.752, 10.69], [0.59, 2.769, 8.079], [10.373, 3.712, 5.782], [2.73, 9.24, 11.05], [10.183, 8.895, 5.434], [9.567, 6.266, 18.602], [6.562, 6.727, 18.4], [4.89, 4.763, 10.311], [9.916, 4.884, 22.598], [8.378, 10.269, 16.601], [6.541, 2.445, 20.378], [3.6, 5.038, 18.669], [1.167, 0.749, 22.891], [6.416, 8.657, 23.988], [2.912, 3.411, 23.99], [6.416, 10.131, 22.599], [4.753, 0.97, 20.689], [8.226, 1.528, 17.483], [6.415, 2.159, 22.405], [1.453, 3.233, 19.521], [5.875, 9.402, 17.608], [4.664, 2.114, 24.363], [1.166, 2.119, 24.363], [1.228, 4.975, 16.987], [9.275, 9.192, 18.167], [9.915, 3.413, 23.99], [2.917, 10.134, 22.604], [9.944, 7.199, 20.304], [6.412, 3.409, 23.99], [4.914, 6.107, 20.63], [1.166, 7.367, 24.364], [9.919, 8.662, 23.992], [5.476, 7.707, 16.694], [2.916, 2.161, 22.405], [3.589, 7.356, 16.845], [4.665, 0.747, 22.89], [4.663, 5.996, 22.883], [8.115, 4.988, 18.898], [6.419, 7.407, 22.401], [4.983, 8.836, 20.074], [8.161, 2.114, 24.361], [2.835, 2.058, 20.34], [8.23, 4.804, 16.732], [9.907, 2.113, 20.197], [8.166, 7.364, 24.357], [1.165, 6.0, 22.887], [6.517, 7.62, 20.204], [1.162, 4.561, 24.417], [6.502, 1.504, 18.53], [8.165, 1.113, 20.76], [1.033, 2.339, 16.824], [4.664, 4.555, 24.411], [10.204, 3.826, 16.337], [1.098, 6.268, 20.759], [9.922, 2.163, 22.406], [2.916, 8.66, 23.99], [1.122, 1.023, 20.789], [8.707, 2.322, 15.728], [0.586, 3.689, 14.529], [8.217, 8.643, 19.736], [8.164, 4.557, 24.412], [8.08, 6.187, 20.729], [9.918, 10.134, 22.603], [9.309, 3.169, 18.257], [3.52, 3.876, 15.867], [6.415, 4.881, 22.598], [4.803, 10.478, 18.839], [4.452, 3.472, 20.666], [4.667, 7.362, 24.357], [2.914, 7.411, 22.403], [9.926, 7.413, 22.404], [8.052, 7.298, 15.767], [8.164, 5.996, 22.886], [0.39, 8.621, 19.221], [2.912, 4.883, 22.602], [8.165, 0.746, 22.89], [4.668, 9.804, 24.415], [8.164, 9.806, 24.416], [1.168, 9.809, 24.42], [2.468, 3.562, 17.686], [5.474, 8.752, 14.941], [9.707, 0.629, 18.626], [6.184, 4.192, 19.132], [1.653, 10.456, 16.666], [10.357, 8.423, 16.522], [7.755, 5.065, 14.127], [8.365, 0.548, 14.141], [3.015, 9.761, 18.505], [4.751, 2.484, 15.207], [8.31, 3.562, 20.415], [3.586, 0.198, 15.399], [5.906, 0.919, 14.608], [5.826, 5.131, 13.458], [9.63, 4.742, 13.032], [1.516, 2.344, 13.416], [2.828, 7.525, 19.522], [0.361, 0.162, 14.327], [2.301, 6.111, 14.988]]}, "run_times": ["melt and quench of 2 cells with the learned potential PET-MAD, 64 runs (162 atoms): 2,187 to 12,971 s each on 4 vCPUs (AMD EPYC, Intel Xeon).", "r²SCAN relaxation, 117 runs (162 atoms): 395 to 4,771 s each on 16 vCPUs (AMD EPYC, Intel Xeon).", "HSE06 single point (162 atoms): 1,364 s on 16 vCPUs (AMD EPYC)."]}